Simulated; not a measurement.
{"formula": "HfRhIrGa", "space_group": "I-4m2", "property": "orbital make-up of the electronic states", "method": {"name": "r²SCAN, with Löwdin's projections of the states", "program": "our DFT code", "known_error": "In our tests on 61 crystals, our DFT code and VASP agreed within 0.05 eV on a centre and 1 point on a share nine times in ten, but another choice of orbitals often changes a share by 10 to 60% of itself, and typically moves a centre by 0.1 eV, or by 0.3 for an early metal's d and 0.7 for a metal's p."}, "notes": ["Our DFT code projects the states on free atoms' orbitals, made orthogonal by Löwdin's method, and our own script averages over energy, so counts and shares are approximate.", "A shell's centre is the mean energy of the middle 80% of its filled states, over all its element's atoms, and its marks are the means around their 10% and 90% points. Its count includes its share of the bonds, so a formally empty shell has one too.", "Energies are from the Fermi level, and states are counted down to −12 eV, or −17 for Hf 5d, Ga 4s and Ga 4p. A shell may have gaps between its marks, so its centre is a mean and needn't be a level. Weight in a distant band can pull a mark far out, and the centre too.", "Densities of states are of both spins, and are converged to about 5%, except beside narrow peaks and in dips. Those at the Fermi level are averaged over about 0.1 eV, so beside a steep edge they take in its tail.", "The rest of the states lies in shells that aren't named, such as most elements' outer s, or in no orbital, as between the atoms. Most metals' empty p shells aren't projected on, so their neighbours' counts and shares take in part of that weight.", "These states are calculated without spin–orbit coupling, which would split Hf 5d and Ir 5d."], "values": {"filled_shells": {"Hf 5d": {"electrons_per_atom": 2.9, "centre_eV": -3.53, "lower_mark_eV": -6.6, "upper_mark_eV": -1.1}, "Rh 4d": {"electrons_per_atom": 8.3, "centre_eV": -3.01, "lower_mark_eV": -5.0, "upper_mark_eV": -1.4}, "Ir 5d": {"electrons_per_atom": 8.0, "centre_eV": -3.24, "lower_mark_eV": -5.1, "upper_mark_eV": -1.5}, "Ga 4s": {"electrons_per_atom": 1.1, "centre_eV": -7.61, "lower_mark_eV": -9.3, "upper_mark_eV": -2.0}, "Ga 4p": {"electrons_per_atom": 2.3, "centre_eV": -4.08, "lower_mark_eV": -6.4, "upper_mark_eV": -1.0}}, "states_at_the_fermi_level_per_eV_per_atom": 0.21, "mean_states_per_eV_per_atom_in_ranges_from_the_fermi_level": {"−1.5 to 0 eV": 0.43, "−0.3 to 0 eV": 0.22, "0 to 0.3 eV": 0.21, "0 to 1.5 eV": 0.47}, "shares_at_the_fermi_level_percent": {"Hf 5d": 26, "Rh 4d": 25, "Ir 5d": 20, "Ga 4p": 18, "Ga 4s": 2, "the rest": 9}, "states_at_the_fermi_level_per_eV_per_atom_of_its_element": {"Hf 5d": 0.22, "Rh 4d": 0.21, "Ir 5d": 0.16, "Ga 4s": 0.019, "Ga 4p": 0.15}}, "structure": {"cell": {"a": 4.203, "c": 6.99}, "sites": [["Hf", "2a", 0, 0, 0], ["Rh", "2c", 0, 0.5, 0.25], ["Ir", "2d", 0, 0.5, 0.75], ["Ga", "2b", 0, 0, 0.5]], "relaxed_in": "r²SCAN", "starting_structure": "a calculated one from the Open Quantum Materials Database"}, "ground_state": {"method": "r²SCAN", "program": "our DFT code", "energy_above_hull_meV_per_atom": 0, "magnetic_order": "none"}, "notes_on_the_results": {"notes": ["Within 1.5 eV of the Fermi level the density of states, per eV and atom and averaged over about 0.1 eV, is highest (1.11) at +1.20 eV. It stays above half of that from +0.98 to +1.33 eV. Within 1.5 eV of the Fermi level it is lowest (0.21) at the Fermi level."]}, "run_times": {"this_property": ["Our DFT code, r²SCAN single point with density of states (4 atoms, 10×10×10 k-mesh, 19×19×19 k-mesh for the density of states): 57 s on 4 vCPUs (AMD EPYC)."]}}